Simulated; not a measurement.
{"formula": "Ba2Ca2P2O", "space_group": "I4/mmm", "property": "phonon spectrum", "method": {"name": "harmonic phonons by finite displacements in r²SCAN+rVV10", "program": "The DFT code for the forces and phonopy 4.13 for the interpolation, with our own scripts for the force constants and sums", "known_error": "In our tests of r²SCAN on insulators without moments, the highest optical frequency at Γ, without any longitudinal shift, was typically 1.3% from the measured one (91 crystals) and the entropy at 298 K 1.2% (62), with nine in ten within about 6 and 4%, but one soft polar mode was 30% too low."}, "notes": ["The force constants are from frozen waves at 4 distinct wavevectors, on a superlattice that is at least 9 Å across.", "The LO–TO splitting is from Born charges and ε∞ found by perturbation theory with r²SCAN.", "The optical frequencies at Γ are without the shift of the longitudinal modes.", "On a superlattice under 10 Å across the displacements may be off by 5% or more, since it has few of the long waves on which they rest.", "The sums over the modes are given whether or not the crystal survives to each temperature, and leave out anharmonicity and thermal expansion.", "An instability between the calculated wavevectors could be missed, as could a weak one to a uniform strain.", "The Debye temperature is that of a Debye spectrum with the same mean frequency, and can lie far from the usual one, which rests on the sound waves.", "The dispersion's lines are in the reciprocal axes of the conventional cell, and run from Γ up to the wave that doubles the primitive cell. A point with * is interpolated, which is least sure for the lowest branches, and can make a real mode imaginary. At ζ = 0 the longitudinal modes have their shift for that direction. On a superlattice under 10 Å across, a low mode with * can be off by half or more, as one was in our test of HfVGe.", "Wavevectors q are in the reciprocal axes of the conventional cell."], "caution": "The crystal's structure or ground state is in some doubt; see the notes after the results.", "structure": {"cell": {"a": 4.629, "c": 16.609}, "sites": [["Ba", "4e", 0, 0, 0.1706], ["Ca", "4c", 0, 0.5, 0], ["P", "4e", 0, 0, 0.3759], ["O", "2a", 0, 0, 0]], "relaxed_in": "r²SCAN+rVV10", "starting_structure": "a calculated one, made by putting other elements into a structure from the Materials Project or the Crystallography Open Database and relaxing it with the learned potential PET-OMat"}, "values": {"has_imaginary_modes": false, "highest_frequency_cm-1": 441, "optical_frequencies_at_gamma_cm-1": [73, 73, 93, 93, 105, 131, 140, 166, 166, 170, 170, 203, 239, 250, 250, 299, 371, 371], "highest_longitudinal_frequency_at_gamma_cm-1": 411, "frequencies_at_zone_boundary_cm-1": {"q = (0, 0, 1)": [39, 39, 55, 55, 74, 94, 101, 101, 140, 155, 164, 164, 171, 171, 211, 250, 250, 253, 355, 371, 371], "q = (1/2, 1/2, 0)": [59, 59, 74, 86, 86, 90, 99, 164, 166, 173, 188, 191, 192, 195, 201, 203, 250, 259, 352, 427, 427], "q = (1/2, 0, 1/2)": [67, 70, 70, 71, 95, 103, 145, 159, 166, 176, 183, 185, 192, 194, 202, 211, 226, 274, 303, 373, 441]}, "dispersion_cm-1": {"(ζ, 0, 0)": {"ζ = 0": [0, 0, 0, 73, 73, 93, 99, 105, 131, 140, 166, 166, 170, 203, 239, 243, 250, 260, 299, 371, 411], "ζ = 1/4*": [50, 51, 74, 74, 75, 95, 120, 136, 143, 151, 171, 177, 181, 202, 218, 236, 249, 276, 284, 372, 428], "ζ = 1/2*": [65, 67, 70, 80, 87, 106, 145, 159, 165, 176, 184, 185, 189, 198, 201, 211, 227, 274, 303, 373, 441], "ζ = 3/4*": [52, 61, 65, 72, 94, 97, 122, 133, 143, 152, 170, 177, 191, 193, 201, 236, 236, 274, 306, 372, 420], "ζ = 1": [39, 39, 55, 55, 74, 94, 101, 101, 140, 155, 164, 164, 171, 171, 211, 250, 250, 253, 355, 371, 371]}, "(ζ, ζ, 0)": {"ζ = 0": [0, 0, 0, 73, 73, 93, 99, 105, 131, 140, 166, 166, 170, 203, 239, 243, 250, 260, 299, 371, 411], "ζ = 1/8*": [37, 39, 61, 72, 76, 95, 98, 135, 137, 143, 172, 173, 173, 202, 224, 245, 248, 266, 290, 376, 418], "ζ = 1/4*": [63, 63, 72, 81, 82, 99, 100, 147, 152, 177, 180, 185, 189, 196, 209, 230, 241, 272, 296, 394, 428], "ζ = 3/8*": [63, 70, 83, 84, 84, 85, 101, 160, 162, 181, 183, 186, 190, 197, 209, 213, 249, 256, 333, 416, 430], "ζ = 1/2": [59, 59, 74, 86, 86, 90, 99, 164, 166, 173, 188, 191, 192, 195, 201, 203, 250, 259, 352, 427, 427]}, "(0, 0, ζ)": {"ζ = 0": [0, 0, 0, 73, 73, 93, 93, 105, 140, 166, 166, 166, 170, 170, 236, 239, 250, 250, 357, 371, 371], "ζ = 1/4*": [12, 12, 24, 71, 71, 95, 95, 104, 140, 165, 165, 165, 170, 170, 229, 244, 250, 250, 357, 371, 371], "ζ = 1/2*": [24, 24, 47, 65, 65, 97, 97, 102, 140, 161, 165, 165, 171, 171, 220, 249, 250, 250, 356, 371, 371], "ζ = 3/4*": [34, 34, 59, 59, 65, 98, 100, 100, 140, 157, 164, 164, 171, 171, 213, 250, 250, 252, 355, 371, 371], "ζ = 1": [39, 39, 55, 55, 74, 94, 101, 101, 140, 155, 164, 164, 171, 171, 211, 250, 250, 253, 355, 371, 371]}}, "density_of_states": {"bin_width_cm-1": 25, "percent_of_modes": [0, 1, 14, 12, 5, 6, 10, 18, 8, 6, 4, 3, 2, 1, 1, 2, 2, 4]}, "mean_frequency_cm-1": 183, "mean_frequency_by_element_cm-1": {"Ba": 84, "Ca": 197, "P": 192, "O": 336}, "debye_temperature_of_the_mean_frequency_K": 351, "widest_gap_cm-1": 14, "branch_groups": [{"branches": 19, "range_cm-1": [0, 357], "kinetic_energy_percent": {"Ba": 32, "P": 31, "Ca": 30}}, {"branches": 2, "range_cm-1": [371, 441], "kinetic_energy_percent": {"O": 86, "Ca": 11}}], "zero_point_energy_meV_per_atom": 34.1, "vibrational_free_energy_meV_per_atom": {"50 K": 33, "100 K": 30, "200 K": 11, "298 K": -18, "600 K": -150, "1000 K": -384}, "vibrational_entropy_J_per_K_mol_atoms": {"50 K": 3.7, "100 K": 11.4, "200 K": 24.1, "298 K": 32.9, "600 K": 49.6, "1000 K": 62.2}, "isochoric_heat_capacity_J_per_K_mol_atoms": {"50 K": 7.2, "100 K": 15.0, "200 K": 21.1, "298 K": 23.0, "600 K": 24.4, "1000 K": 24.8}, "isochoric_specific_heat_at_298_K_J_per_g_K": 0.373, "mean_on_site_force_constant_N_per_m": {"Ba": 66, "Ca": 106, "P": 70, "O": 115}, "rms_displacement_along_one_axis_at_298_K_Å": {"Ba": 0.1, "Ca": 0.096, "P": 0.094, "O": 0.089}, "rms_displacement_along_one_axis_at_0_K_Å": {"Ba": 0.04, "Ca": 0.051, "P": 0.055, "O": 0.06}, "rms_displacement_by_axis_at_298_K_Å": {"Ba": {"c": 0.093, "perpendicular to c": 0.104}, "Ca": {"c": 0.107, "perpendicular to c": 0.091}, "P": {"c": 0.093, "perpendicular to c": 0.094}, "O": {"c": 0.108, "perpendicular to c": 0.077}}}, "ground_state": {"method": "r²SCAN+rVV10", "program": "dft", "energy_above_hull_meV_per_atom": 0, "magnetic_order": "none"}, "notes_on_the_results": {"notes": ["The zone's boundary is listed only where a wave doubles the cell. The softest mode there has 53% of its kinetic energy on Ba, 25% on Ca and 17% on P, and moves the atoms mostly perpendicular to c.", "The remaining notes are on the crystal's structure and ground state.", "At its size, the gap in r²SCAN+rVV10 is typically 20 to 40% too narrow, by our tests, and can be under half the real one."]}, "run_times": {"this_property": ["r²SCAN+rVV10 single point (7 atoms, 512 k-points): 22 s on 4 vCPUs (AMD EPYC).", "r²SCAN+rVV10 single point, 24 runs: from 16 s (7 atoms, 512 k-points) to 39 s (14 atoms, 256 k-points) on 16 vCPUs (AMD EPYC), summing to 11 min.", "r²SCAN DFPT permittivity and Born charges with their ground state (7 atoms, 243 k-points, further k-points of its own for the field's response): 37 s on 16 vCPUs (AMD EPYC).", "phonopy, phonon spectrum and thermal properties from given force constants (7 atoms): 3 s on 4 vCPUs (AMD EPYC).", "phonopy, phonon density of states from given force constants (7 atoms): 2 s on 4 vCPUs (AMD EPYC).", "phonopy, phonon dispersion from given force constants (7 atoms): 2 s on 4 vCPUs (AMD EPYC).", "Together these used 3.1 vCPU-hours."]}}